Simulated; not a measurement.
{"formula": "Rb2MgSn", "space_group": "Cmcm", "property": "electric field gradients and quadrupole couplings", "method": {"name": "r²SCAN", "program": "dft", "known_error": "In our tests on 74 crystals, 83 quadrupole couplings of various elements lay typically 10% from the measured ones, and within 25% four times in five, though small ones can be far off."}, "notes": ["The gradients are for atoms at rest. Vzz is the tensor's principal value of largest size. A coupling is the size of eQVzz/h, for the isotope's tabulated quadrupole moment Q (Stone, IAEA, INDC(NDS)-0833, 2021).", "Spin–orbit coupling is left out, which can move the gradients at and beside Sn. In our tests it moved some heavy elements' by next to nothing, and Bi's in Bi₂Se₃ by over half."], "caution": "The crystal's structure or ground state is in some doubt; see the notes after the results.", "structure": {"cell": {"a": 11.533, "b": 8.977, "c": 6.695}, "sites": [["Rb", "8g", 0.1693, 0.3641, 0.25], ["Mg", "4a", 0, 0, 0], ["Sn", "4c", 0, 0.7519, 0.25]], "relaxed_in": "r²SCAN", "starting_structure": "a calculated one from the Open Quantum Materials Database"}, "values": {"sites": {"Rb": {"Vzz_1e21_V_per_m2": -2.43, "asymmetry": 0.35, "isotope": "87Rb", "quadrupole_coupling_size_MHz": 7.83, "highest_NQR_line_MHz": 3.99}, "Mg": {"Vzz_1e21_V_per_m2": -4.03, "asymmetry": 0.1, "Vzz_axis": "towards a neighbouring Sn", "isotope": "25Mg", "quadrupole_coupling_size_MHz": 19.4, "highest_NQR_line_MHz": 5.81}, "Sn": {"Vzz_1e21_V_per_m2": 2.7, "asymmetry": 0.78}}}, "ground_state": {"method": "r²SCAN", "program": "dft", "energy_above_hull_meV_per_atom": 0, "magnetic_order": "none"}, "notes_on_the_results": {"notes": ["Among the atoms of Mg, Vzz lies along 2 different directions.", "The remaining notes are on the crystal's structure and ground state.", "In r²SCAN, a gap as narrow as this crystal's is often half the real one, or less."]}, "run_times": {"this_property": ["r²SCAN single point with electric field gradients (8 atoms, 144 k-points): 30 s on 4 vCPUs (Intel Xeon)."]}}